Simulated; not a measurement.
{"formula": "ScMn4Si2", "space_group": "P4_2/mnm", "property": "magnetocrystalline anisotropy and orbital moments", "method": {"name": "r²SCAN with spin–orbit coupling, in the projected form, by second variation, summed by tetrahedra, without the spins' canting", "program": "dft", "known_error": "On 20 ferromagnetic metals in our tests, given their measured structures and orders, it had the measured easy direction for 16 and the anisotropy constant within a factor of two for 10, but another order can reverse its sign. r²SCAN has no unique form for spins that can tilt. On 60 random magnets with small cells, in the DFT code but with smearing, older PAW data and coarser k-meshes, the spin–orbit part in its multicollinear form, which we trust less, differed from the projected form's by a median of 21%, and had the other sign for 6."}, "notes": ["The anisotropy is for 0 K, and includes the dipolar energy. We haven't tested the orbital moments against measurements.", "The remaining notes are on the crystal's structure and ground state.", "r²SCAN can give a metal moments that are too large, or that the real one lacks, and can choose the wrong order.", "r²SCAN's large moments on Mn made several metals' volumes over 5% too large in our tests."], "values": {"anisotropy_constant_MJ_per_m3": 0.28, "anisotropy_energy_meV_per_magnetic_atom": 0.045, "easy_axis": "c", "direction_is_clear_of_the_k_point_error": true, "orbital_moments_μB": {"spins along c": {"Sc": -0.004, "Mn": 0.014}, "spins along a": {"Sc": -0.004, "Mn": 0.011}}}, "structure": {"cell": {"a": 7.275, "c": 3.857}, "sites": [["Sc", "2a", 0, 0, 0], ["Mn", "8i", 0.1519, 0.5938, 0], ["Si", "4f", 0.2904, 0.2904, 0]], "relaxed_in": "r²SCAN", "starting_structure": "a calculated one from the Alexandria database"}, "ground_state": {"method": "r²SCAN", "program": "dft", "energy_above_hull_meV_per_atom": 34, "magnetic_order": "antiferromagnetic"}, "notes_on_the_results": {"notes": ["In the calculated order, spins are parallel out to 2.62 Å, and opposed in all of the Mn–Mn pairs at 2.66 Å and in none at 3.86 Å. The real crystal's pattern can be another.", "Spin–orbit coupling is added to the collinear state by second variation. In r²SCAN the spin moments within atomic spheres are Sc ±0.19, Mn ±3.02 μB.", "The easy axis is c. Spins at right angles to it, along a, cost 0.045 meV per magnetic atom more, so K = 0.284 MJ/m³, to within about 0.024 from the k-points and how they are summed.", "In meV per magnetic atom, the energy along a less that along c is made of +0.098 from spin–orbit coupling in second variation with smearing, +0.008 from removing the smearing and −0.061 from the dipolar fields between the atoms (without a sample's shape). Half the change in each element's spin–orbit energy is Sc −0.003, Mn +0.102, Si −0.001. That splits what two elements cause together equally between them, and would add up to the first part if second order were exact.", "Orbital moments are means over a site's atoms, projected on orthogonalised (Löwdin) atomic orbitals, in second variation, and positive where parallel to the atom's spin.", "The dipolar part is summed over the spin density of the run without spin–orbit coupling. It leaves out each atom's field on itself, taking an atom to be all the points that lie nearest to it. With touching spheres as the atoms, it would be −0.060 meV per magnetic atom, in place of −0.061.", "In its projected form, r²SCAN sees the spin density only along the direction that is being tested, so a tilt of the spins away from that direction has no exchange field. Symmetry lets the spins cant when they lie along some of these directions. The projected form leaves out the energy of that canting, which can exceed the whole anisotropy, and reverse its sign.", "The finest k-mesh has 2,000 points. The directions' energies are summed on it by tetrahedra, which have no smearing but converge more slowly with the k-mesh. The density, the spin and orbital moments and the elements' shares have a Gaussian smearing of 0.1 eV. The PAW data and the cutoff, of 528 eV, are the defaults of the DFT code."]}, "run_times": {"this_property": ["r²SCAN single point (14 atoms, 250 k-points, spin-polarised): 2.5 min on 8 vCPUs (Intel Xeon).", "NumPy and SciPy, dipolar sum over the spin density: 25 s on 8 vCPUs (Intel Xeon).", "r²SCAN single point with force-theorem magnetic anisotropy, continued from the converged state (14 atoms, 250 k-points, 2,000-point k-mesh for the non-self-consistent bands, spin-polarised): 20 min on 8 vCPUs (Intel Xeon).", "Together these used 3.0 vCPU-hours."]}}